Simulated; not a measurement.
{"formula": "TlNiSO4", "space_group": "P2_1/m", "property": "electric field gradients and quadrupole couplings", "method": {"name": "r²SCAN+U (U = 2.4 eV on Ni)", "program": "our DFT code", "known_error": "In our tests on 74 crystals, none a known magnet or with a U, 83 quadrupole couplings lay typically 10% from the measured ones, but small ones can be far off, and in four salts with nearly degenerate d orbitals Fe's Mössbauer splittings were mostly 1.6 to 3 times too large."}, "notes": ["The gradients are for atoms at rest. Vzz is the tensor's principal value of largest size. A coupling is the size of eQVzz/h, for the isotope's tabulated quadrupole moment Q (Stone, IAEA, INDC(NDS)-0833, 2021). A site's number counts its element's sites in the structure's order.", "Spin–orbit coupling is left out, which can move the gradients at and beside Tl. In our tests it moved some heavy elements' by next to nothing, and Bi's in Bi₂Se₃ by over half.", "The gradient at Ni is less sure than the known error says. In our repeats of gradients over 0.3 × 10²¹ V/m² that passed our other checks, our DFT code's and VASP's sizes differed by over a quarter at 17 of 48 sites of Ni and 12 of 44 of Ir, against 4% of all others.", "We haven't compared a gradient at Tl with measurement, so the known error doesn't cover it.", "The gradients are those of the magnetic state, whose order, uneven filling of the orbitals or slight distortion can give a site a gradient or an asymmetry that the structure's symmetry forbids. Where it makes a site's atoms differ, the largest is given. An NQR line leaves out the hyperfine field of that order, which would split it.", "The remaining notes are on the crystal's structure and ground state.", "In our tests on oxides, the gap in r²SCAN with a U missed measured ones by 0.5 eV on average, and was about as often too wide as too narrow.", "With spin–orbit coupling a gap in r²SCAN+U is usually too narrow, so it needn't be nearer the real one than the gap without.", "r²SCAN+U can choose the wrong magnetic order, or give one to a crystal that really has none."], "caution": "Some of these results are doubtful; see the notes after them.", "values": {"sites": {"Tl": {"Vzz_1e21_V_per_m2": -41.5, "asymmetry": 0.14}, "Ni": {"Vzz_1e21_V_per_m2": -5.5, "asymmetry": 0.42, "isotope": "61Ni", "quadrupole_coupling_size_MHz": 21.5, "highest_NQR_line_MHz": 11.1}, "S": {"Vzz_1e21_V_per_m2": 1.04, "asymmetry": 0.96, "isotope": "33S", "quadrupole_coupling_size_MHz": 1.74, "highest_NQR_line_MHz": 0.993}, "O1": {"Vzz_1e21_V_per_m2": 14.3, "asymmetry": 0.06, "Vzz_axis": "towards a neighbouring S", "isotope": "17O", "quadrupole_coupling_size_MHz": 8.83, "highest_NQR_line_MHz": 2.65}, "O2": {"Vzz_1e21_V_per_m2": 13.6, "asymmetry": 0.17, "Vzz_axis": "towards a neighbouring S", "isotope": "17O", "quadrupole_coupling_size_MHz": 8.39, "highest_NQR_line_MHz": 2.5}, "O3": {"Vzz_1e21_V_per_m2": 14.0, "asymmetry": 0.19, "Vzz_axis": "towards a neighbouring S", "isotope": "17O", "quadrupole_coupling_size_MHz": 8.66, "highest_NQR_line_MHz": 2.58}}}, "structure": {"cell": {"a": 5.569, "b": 6.331, "c": 6.396, "beta": 100.54}, "sites": [["Tl", "2e", 0.1237, 0.25, 0.2899], ["Ni", "2e", 0.621, 0.25, 0.2946], ["S", "2e", 0.4994, 0.25, 0.7516], ["O", "2e", 0.6191, 0.25, 0.9753], ["O", "2e", 0.6948, 0.25, 0.6213], ["O", "4f", 0.3362, 0.0645, 0.6966]], "relaxed_in": "r²SCAN+U (U = 2.4 eV on Ni)", "starting_structure": "a calculated one from the Alexandria database"}, "ground_state": {"method": "r²SCAN+U", "program": "our DFT code", "energy_above_hull_meV_per_atom": 172, "magnetic_order": "antiferromagnetic"}, "notes_on_the_results": {"notes": ["By Löwdin's projections, O1's p orbital along the axis of Vzz holds 1.46 electrons, and the two across it 1.79 each on average; O2's p orbital along the axis of Vzz holds 1.45 electrons, and the two across it 1.78 each on average; O3's p orbital along the axis of Vzz holds 1.45 electrons, and the two across it 1.79 each on average. These counts move charge from anions to cations, so they compare only between sites with like neighbours, and to about 0.03 electron. In our tests such counts followed large changes of a gradient, but not always those of about 10%.", "Where the asymmetry is near 1, Vzz's sign and axis say little.", "The remaining notes are on the crystal's structure and ground state.", "The crystal's relaxation moved far from the starting structure.", "The electrons with a U may settle in several states, and this is the lowest that a search found in this cell."]}, "run_times": {"this_property": ["Our DFT code, r²SCAN+U single point with electric field gradients (28 atoms, 90 k-points, spin-polarised): 43 s on 16 vCPUs (Intel Xeon).", "Our DFT code, r²SCAN+U single point (28 atoms, 90 k-points, spin-polarised): 60 s on 16 vCPUs (Intel Xeon).", "Together these used 27 vCPU-minutes."]}}